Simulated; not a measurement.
{"formula": "Co3Ni2Rh2", "space_group": "C2/m", "property": "magnetocrystalline anisotropy and orbital moments", "method": {"name": "r²SCAN with spin–orbit coupling, in the projected form, by second variation, summed by tetrahedra, without the spins' canting", "program": "dft", "known_error": "On 20 ferromagnetic metals in our tests, given their measured structures and orders, it had the measured easy direction for 16 and the anisotropy constant within a factor of two for 10, but another order can reverse its sign. r²SCAN has no unique form for spins that can tilt. On 60 random magnets with small cells, in the DFT code but with smearing, older PAW data and coarser k-meshes, the spin–orbit part in its multicollinear form, which we trust less, differed from the projected form's by a median of 21%, and had the other sign for 6."}, "notes": ["The anisotropy field is 2K/M, the magnetic hardness is √(K/μ₀M²), and the bound on the energy product is for a coercivity as large as that field.", "The anisotropy is for 0 K, and includes the dipolar energy. We haven't tested the orbital moments against measurements.", "An element's sites are numbered as they come in the structure.", "The remaining notes are on the crystal's structure and ground state.", "r²SCAN puts the magnetic metals Cr, Fe and Co too low in energy beside many of their compounds, so one that has been made can seem unstable, most of all where that element is among its competing phases.", "r²SCAN can give a metal moments that are too large, or that the real one lacks, and can choose the wrong order."], "caution": "The crystal's structure or ground state is in some doubt; see the notes after the results.", "structure": {"cell": {"a": 8.045, "b": 3.594, "c": 5.776, "beta": 98.34}, "sites": [["Co", "2a", 0, 0, 0], ["Co", "4i", 0.2859, 0, 0.855], ["Ni", "4i", 0.1465, 0, 0.4286], ["Rh", "4i", 0.427, 0, 0.2785]], "relaxed_in": "r²SCAN", "starting_structure": "a calculated one from the Alexandria database"}, "values": {"anisotropy_constant_MJ_per_m3": 0.63, "anisotropy_energy_meV_per_magnetic_atom": 0.065, "easy_axis": "[1 0 0.06]", "hard_axis": "[0.07 0 1]", "direction_is_clear_of_the_k_point_error": true, "anisotropy_field_T": 1.2, "magnetic_hardness_parameter": 0.67, "bound_on_the_energy_product_kJ_per_m3": 349, "spin_magnetisation_T": 1.32, "orbital_moments_μB": {"spins along [1 0 0.06]": {"Co1": 0.082, "Co2": 0.092, "Ni": 0.054, "Rh": 0.059}, "spins along b": {"Co1": 0.092, "Co2": 0.089, "Ni": 0.054, "Rh": 0.064}}}, "ground_state": {"method": "r²SCAN", "program": "dft", "energy_above_hull_meV_per_atom": 29, "magnetic_order": "ferromagnetic"}, "notes_on_the_results": {"notes": ["Spin–orbit coupling is added to the collinear state by second variation. In r²SCAN the spin moments within atomic spheres are Co1 2.11, Co2 2.14, Ni 0.87, Rh 0.91 μB. The magnetic atoms are taken to be those of Co1, Co2 and Ni.", "The easiest direction is [1 0 0.06]. Spins along b cost 0.065 meV per magnetic atom more, and along [0.07 0 1], the hardest, 0.148. The barrier between the first two is K = 0.63 MJ/m³, to within about 0.03 from the k-points and how they are summed.", "In meV per magnetic atom, the energy along b less that along [1 0 0.06] is made of +0.060 from spin–orbit coupling in second variation with smearing, +0.005 from removing the smearing and +0.001 from the dipolar fields between the atoms (without a sample's shape). Half the change in each element's spin–orbit energy is Co −0.032, Ni −0.028, Rh +0.119. That splits what two elements cause together equally between them, and would add up to the first part if second order were exact.", "Orbital moments are means over a site's atoms, projected on orthogonalised (Löwdin) atomic orbitals, in second variation, and positive where parallel to the atom's spin.", "The dipolar part is summed over the spin density of the run without spin–orbit coupling. It leaves out each atom's field on itself, taking an atom to be all the points that lie nearest to it.", "In its projected form, r²SCAN sees the spin density only along the direction that is being tested, so a tilt of the spins away from that direction has no exchange field. Symmetry lets the spins cant when they lie along some of these directions. The projected form leaves out the energy of that canting, which can exceed the whole anisotropy, and reverse its sign.", "The finest k-mesh has 15,552 points. The directions' energies are summed on it by tetrahedra, which have no smearing but converge more slowly with the k-mesh. The density, the spin and orbital moments and the elements' shares have a Gaussian smearing of 0.1 eV. The PAW data and the cutoff, of 561 eV, are the defaults of the DFT code.", "The remaining notes are on the crystal's structure and ground state.", "The ground state leaves out spin–orbit coupling, which is strong on Rh, and can change or remove the moments, and with them the order and any gap."]}, "run_times": {"this_property": ["r²SCAN single point (7 atoms, 576 k-points, spin-polarised): 20 s on 8 vCPUs (Intel Xeon).", "NumPy and SciPy, dipolar sum over the spin density: 2 s on 8 vCPUs (Intel Xeon).", "r²SCAN single point with force-theorem magnetic anisotropy, continued from the converged state, 2 runs (7 atoms, 576 k-points, spin-polarised): 4.2 min (4,608-point k-mesh for the non-self-consistent bands) and 8.1 min (15,552-point k-mesh for the non-self-consistent bands) on 8 vCPUs (Intel Xeon).", "Together these used 1.7 vCPU-hours."]}}